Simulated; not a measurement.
{"formula": "EuY3", "space_group": "Imm2", "property": "Bader charges", "method": {"name": "r²SCAN, with Bader's analysis of the density", "program": "our DFT code", "known_error": "In our tests on over 100 crystals, our DFT code's and VASP's mean charges of an element differed by 0.01 e in the median, and by about 0.3 e at most, in perchlorates, where our DFT code's match a calculation with all the electrons."}, "notes": ["Sites are numbered by element in the order of the structure's list, and are given only where an element's atoms differ by 0.05 e or more.", "A Bader charge is not an oxidation state: in a salt it's usually smaller, and in an alloy it also counts how the atoms share the space.", "Our own script averages the atoms' charges, and gives any maximum of the density on a bond between two like atoms of a non-metal or metalloid to those atoms.", "Electrons between the atoms, as in an electride, count as an atom's unless the density has a maximum there.", "The remaining notes are on the crystal's structure and ground state.", "r²SCAN puts Eu's filled 4f levels too high, which narrows the gap of a compound of divalent Eu or closes it, and its volume can be 5% too small.", "r²SCAN can give a metal moments that are too large, or that the real one lacks, and can choose the wrong order."], "caution": "The crystal's structure or ground state is in some doubt; see the notes after the results.", "values": {"mean_charges_e": {"Eu": 0.46, "Y": -0.13}, "charges_of_unlike_sites_e": {"Y1": -0.2, "Y2": -0.1}, "mean_basin_volumes_Å3": {"Eu": 29.5, "Y": 36.5}, "electrons_outside_the_atoms_per_formula_unit": 0.07}, "structure": {"cell": {"a": 3.687, "b": 11.792, "c": 6.419}, "sites": [["Eu", "2a", 0, 0, 0], ["Y", "2b", 0, 0.5, -0.0009], ["Y", "4d", 0, 0.2484, 0.3322]], "relaxed_in": "r²SCAN", "starting_structure": "a calculated one from the Alexandria database"}, "ground_state": {"method": "r²SCAN", "program": "our DFT code", "energy_above_hull_meV_per_atom": 26, "magnetic_order": "antiferromagnetic"}, "notes_on_the_results": {"notes": ["The density has maxima away from the nuclei, whose 0.07 electrons per formula unit belong to no atom.", "The remaining notes are on the crystal's structure and ground state.", "Learned potentials relaxed some other structures of this formula and put them higher, and DFT didn't calculate them, so one may still be lower.", "In its magnetic order, a distortion shifts atoms by up to 0.03 Å, which is averaged out in the structure that is given."]}, "run_times": {"this_property": ["Our DFT code, r²SCAN single point with Bader charges (8 atoms, 768 k-points, spin-polarised): 4.4 min on 16 vCPUs (Intel Xeon)."]}}